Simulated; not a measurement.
{"formula": "Ti2Pd2Sn", "space_group": "R-3m", "property": "relaxed structure and formation energy", "method": {"name": "r²SCAN", "program": "dft", "known_error": "On alloys and other crystals with few anions or none in our tests, it missed measured formation enthalpies by 0.05 eV per atom and volumes by 1.5% on average. Its competing phases and elements may have used any of our builds. Put on one zero, their energies agreed within 0.13 meV per atom in nine of ten, but about one magnetic run in fifty ended in another state."}, "notes": ["A learned potential took the relaxation's first steps, and DFT finished it. No distortion of lower symmetry was looked for, except any that an order of spins or orbitals brings, so the crystal may be unstable against one.", "The values with spin–orbit coupling rest on a further run, with no atom moved and the spins started along c. All the others leave it out.", "The hull is built from a list of measured and predicted phases of these elements, in the same method. Most of those were relaxed by a learned potential and then loosely by DFT, which in a few left the potential's cell as it was.", "In our tests the cohesive energies of 22 transition metals missed by 0.4 eV per atom on average, and a compound carries its elements' errors in proportion.", "The states at the Fermi level are averaged over about 0.1 eV.", "The formation energy is relative to ω-Ti (lower in r²SCAN than its usual form), fcc Pd (ferromagnetic in r²SCAN, unlike the real metal; the moments lower that metal by about 10 meV per Pd atom) and grey Sn.", "Our list of phases has no other structure of this formula, so none was compared.", "r²SCAN puts grey tin, the reference for Sn, about 0.1 eV per atom too far below white tin, the metal (against the real difference in Mehl et al., arXiv:2010.07168). So a metal's formation energy can be about 0.1 eV too high for each Sn atom, as our fit to measured intermetallics also finds, with a wide scatter. That changes its energy above the hull only where elemental Sn is a competing phase.", "r²SCAN can give a metal moments that are too large, or that the real one lacks, and can choose the wrong order."], "structure": {"cell": {"a": 4.493, "c": 14.275}, "sites": [["Ti", "6c", 0, 0, 0.2067], ["Pd", "6c", 0, 0, 0.4044], ["Sn", "3a", 0, 0, 0]], "relaxed_in": "r²SCAN", "before_relaxation": {"source": "a calculated one from the Alexandria database", "space_group": "R-3m", "cell": {"a": 4.507, "c": 14.381}, "sites": [["Ti", "6c", 0, 0, 0.207], ["Pd", "6c", 0, 0, 0.4054], ["Sn", "3a", 0, 0, 0]]}}, "values": {"formation_energy_eV_per_atom": -0.573, "energy_above_hull_meV_per_atom": 30, "cohesive_energy_eV_per_atom": 4.74, "band_gap_eV": 0.0, "states_at_fermi_level_per_eV_per_atom": 0.47, "unenhanced_sommerfeld_coefficient_mJ_per_K2_per_mol_of_atoms": 1.11, "density_g_per_cm3": 8.53, "volume_Å3_per_atom": 16.63, "magnetic_order": "ferromagnetic", "kind_of_order_is_decided_in_this_method": true, "net_moment_μB_per_formula_unit": 2.11, "formation_energy_with_spin_orbit_eV_per_atom": -0.571, "band_gap_with_spin_orbit_eV": 0.0, "states_at_fermi_level_with_spin_orbit_per_eV_per_atom": 0.47, "dimensions_of_bonding": 3, "is_polar": false, "nearest_neighbours_Å": {"Ti–Pd": 2.71, "Pd–Sn": 2.78}, "neighbours": {"Ti": "7 Pd (3 at 2.71, 1 at 2.82 and 3 at 3.24 Å), 3 Ti at 2.83 Å and 4 Sn (1 at 2.95 and 3 at 3.16 Å)", "Pd": "7 Ti (3 at 2.71, 1 at 2.82 and 3 at 3.24 Å), 1 Pd at 2.73 Å and 3 Sn at 2.78 Å", "Sn": "6 Pd at 2.78 Å and 8 Ti (2 at 2.95 and 6 at 3.16 Å)"}, "lowest_mixture_of_other_formulas": [{"formula": "TiPdSn", "space_group": "F-43m", "share_of_atoms": 0.6, "formation_energy_eV_per_atom": -0.635, "structure_is_from": "the Materials Project"}, {"formula": "Ti2Pd3", "space_group": "Cmcm", "share_of_atoms": 0.25, "formation_energy_eV_per_atom": -0.616, "structure_is_from": "the Materials Project"}, {"formula": "Ti2Pd", "space_group": "I4/mmm", "share_of_atoms": 0.15, "formation_energy_eV_per_atom": -0.453, "structure_is_from": "the Materials Project"}], "energy_above_that_mixture_meV_per_atom": 30}, "run_times": {"relaxation_and_ground_state": ["The learned potential PET-MAD, first guess at the structure, which DFT may not use (5 atoms): 14 s on 4 vCPUs (AMD EPYC).", "r²SCAN single point, 9 runs: from 7 s (5 atoms, 100 k-points, spin-polarised) to 22 s (10 atoms, 392 k-points, spin-polarised, light settings) on 4 vCPUs (AMD EPYC), summing to 1.9 min.", "r²SCAN single point, 7 runs (spin-polarised): from 14 s (10 atoms, 392 k-points, light settings) to 44 s (10 atoms, 350 k-points, light settings) on 16 vCPUs (AMD EPYC), summing to 3.0 min.", "r²SCAN relaxation, 4 runs (spin-polarised): from 10 s (5 atoms, 675 k-points, 5 steps) to 33 s (10 atoms, 240 k-points, 11 steps) on 16 vCPUs (AMD EPYC), summing to 83 s.", "r²SCAN single point, 2 runs (spin-polarised, light settings): 47 s (10 atoms, 392 k-points) and 81 s (5 atoms, 675 k-points) on 4 vCPUs (AMD EPYC).", "r²SCAN single point with band energies (5 atoms, 1,600 k-points, bands at 292 k-points, spin-polarised): 16 s on 16 vCPUs (AMD EPYC).", "r²SCAN single point with density of states (5 atoms, 245 k-points, 1,960-point k-mesh for the density of states, spin-polarised): 16 s on 4 vCPUs (AMD EPYC).", "r²SCAN+SOC single point with density of states (5 atoms, 245 k-points, 1,960-point k-mesh for the density of states): 16 s on 16 vCPUs (AMD EPYC).", "Together these used 97 vCPU-minutes."]}}